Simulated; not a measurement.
{"formula": "Cs2PbBr6", "space_group": "Fm-3m", "property": "relaxed structure and formation energy", "method": {"name": "r²SCAN+rVV10", "program": "our DFT code"}, "notes": ["A learned potential took the relaxation's first steps, and DFT finished it. No distortion of lower symmetry was looked for, except any that an order of spins or orbitals brings, so the crystal may be unstable against one.", "The values with spin–orbit coupling rest on a further run, with no atom moved. All the others leave it out. In our tests on six compounds, our DFT code and VASP differed by 0.01 eV per atom on average in the coupling's effect on the formation energy.", "The hull is built from a list of measured and predicted phases of these elements, in the same method. Most of those were relaxed by a learned potential and then loosely by DFT, which in a few left the potential's cell as it was.", "Without spin–orbit coupling, which lowers free atoms of Tl, Pb, Bi and Po, the cohesive energy is too high.", "The formation energy is relative to bcc Cs, fcc Pb and solid Br₂.", "Our list of phases has no other structure of this formula, so none was compared.", "The relaxed crystal is itself among the listed phases, one from the Materials Project."], "caution": "Some of these results are doubtful; see the notes after them.", "structure": {"cell": {"a": 10.86}, "sites": [["Cs", "8c", 0.25, 0.25, 0.25], ["Pb", "4a", 0, 0, 0], ["Br", "24e", 0.2499, 0, 0]], "relaxed_in": "r²SCAN+rVV10", "before_relaxation": {"source": "a calculated one from the Materials Project", "space_group": "Fm-3m", "cell": {"a": 11.37}, "sites": [["Cs", "8c", 0.25, 0.25, 0.25], ["Pb", "4a", 0, 0, 0], ["Br", "24e", 0.2421, 0, 0]]}}, "values": {"formation_energy_eV_per_atom": -1.316, "energy_above_hull_meV_per_atom": 2, "cohesive_energy_eV_per_atom": 2.82, "band_gap_eV": 0.47, "gap_is_direct": true, "least_direct_gap_eV": 0.47, "density_g_per_cm3": 4.94, "volume_Å3_per_atom": 35.58, "magnetic_order": "none", "formation_energy_with_spin_orbit_eV_per_atom": -1.297, "band_gap_with_spin_orbit_eV": 0.43, "least_direct_gap_with_spin_orbit_eV": 0.43, "dimensions_of_bonding": 3, "is_polar": false, "nearest_neighbours_Å": {"Pb–Br": 2.71, "Cs–Br": 3.84}, "neighbours": {"Cs": "12 Br at 3.84 Å [CsBr₁₂ cuboctahedron]", "Pb": "6 Br at 2.71 Å [PbBr₆ octahedron]", "Br": "1 Pb at 2.71 Å and 4 Cs at 3.84 Å"}, "lowest_mixture_of_other_formulas": [{"formula": "CsPbBr3", "space_group": "Pnma", "share_of_atoms": 0.556, "formation_energy_eV_per_atom": -1.491, "structure_is_from": "the Materials Project"}, {"formula": "CsBr3", "space_group": "Pnma", "share_of_atoms": 0.444, "formation_energy_eV_per_atom": -1.102, "structure_is_from": "the Materials Project"}], "energy_above_that_mixture_meV_per_atom": 2}, "notes_on_the_results": {"notes": ["With a gap as narrow as this crystal's, r²SCAN+rVV10 can put the wrong valley lowest, as it does in Ge.", "No moments survive from a start with parallel spins.", "The band gap is direct, at Γ.", "Spin–orbit coupling changes the gap by at most a third, and on average narrows the direct gaps by under a third of the least one, so the bands are taken not to be inverted by it.", "In r²SCAN+rVV10, a gap as narrow as this crystal's is often half the real one, or less."], "on_the_method": {"known_error": "On compounds with a large volume per atom in our tests, it missed measured formation enthalpies by 0.06 eV per atom and volumes by 1.7% on average. Its competing phases and elements may have used any of our builds. Put on one zero, their energies agreed within 0.13 meV per atom in nine of ten, but about one magnetic run in fifty ended in another state."}}, "run_times": {"relaxation_and_ground_state": ["The learned potential PET-MAD, first guess at the structure, which DFT may not use (9 atoms): 16 s on 4 vCPUs (Intel Xeon).", "Our DFT code, r²SCAN+rVV10 single point, 2 runs (9 atoms): 5 s (3×3×3 k-mesh, spin-polarised) and 7 s (4×4×4 k-mesh) on 4 vCPUs (Intel Xeon 6975P-C).", "Our DFT code, r²SCAN+rVV10 relaxation, 2 runs (9 atoms): 5 s (5×5×5 k-mesh, 2 steps) and 8 s (4×4×4 k-mesh, 5 steps) on 4 vCPUs (AMD EPYC).", "Our DFT code, r²SCAN+rVV10 single point with band energies, 2 runs (9 atoms, 4×4×4 k-mesh): 7 s (bands at 32 k-points) and 11 s (bands at 2 k-points) on 4 vCPUs (AMD EPYC).", "Our DFT code, r²SCAN+rVV10+SOC single point with band energies (9 atoms, 4×4×4 k-mesh, bands at 6 k-points): 18 s on 4 vCPUs (Intel Xeon Platinum 8488C).", "Our DFT code, r²SCAN+rVV10+SOC single point with band energies (9 atoms, 4×4×4 k-mesh, with a search for the band edges over many further k-points): 13 s on 16 vCPUs (AMD EPYC).", "Together these used 8.6 vCPU-minutes."]}}